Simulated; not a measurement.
{"formula": "ZnSc2GeO6", "space_group": "R3", "property": "refractive index and optical absorption", "method": {"name": "r²SCAN by independent particles, moved to HSE06's gap, without excitons, local fields, phonons or spin–orbit coupling", "program": "dft", "known_error": "In our tests on 54 crystals with direct gaps over 1.2 eV, it missed the refractive index measured below the gap by 3% on average, while Abbe numbers were about a quarter too high, and absorption near the edge was often only half the measured."}, "notes": ["The remaining notes are on the crystal's structure and ground state.", "The gap in r²SCAN is typically 20 to 30% too narrow, by our tests."], "structure": {"cell": {"a": 5.185, "c": 13.893}, "sites": [["Zn", "3a", 0, 0, 0], ["Sc", "3a", 0, 0, 0.2218], ["Sc", "3a", 0, 0, 0.729], ["Ge", "3a", 0, 0, 0.5212], ["O", "9b", 0.0349, 0.3376, 0.1233], ["O", "9b", 0.0447, 0.6617, 0.2818]], "relaxed_in": "r²SCAN", "starting_structure": "a calculated one from the Alexandria database"}, "values": {"refractive_index_at_long_wavelengths": 1.98, "electronic_permittivity": 3.92, "refractive_index_at_589_nm": 2.01, "refractive_index_at_589_nm_by_polarisation": {"across c": 2.03, "along c": 1.99}, "birefringence_at_long_wavelengths": 0.039, "birefringence_at_589_nm": 0.041, "abbe_number": 41, "onset_of_direct_absorption_at_1_per_μm_eV": 5.46, "onset_above_band_gap_eV": 0.17, "onset_of_direct_absorption_at_10_per_μm_eV": 6.11, "direct_absorption_at_589_nm_per_μm": 0, "efficiency_of_an_ideal_solar_cell_0.5_μm_thick_by_direct_absorption_percent": 0.0}, "ground_state": {"method": "r²SCAN", "program": "dft", "energy_above_hull_meV_per_atom": 63, "magnetic_order": "none"}, "notes_on_the_results": {"notes": ["Every transition is moved up by 1.15 eV, which makes the least direct gap 5.33 eV, as in HSE06. The band gap in HSE06 is 5.28 eV, and without phonons nothing is absorbed between the two.", "The transition across r²SCAN's least direct gap, at Γ, is allowed: its Kane energy 2|p|²/m is 1.17 eV, as a mean over polarisations (1.8 across c and 0.00 along c). That is summed over the 2 transitions within about 0.03 eV of the lowest.", "Some polarisation reaches 1 per μm at 5.39 eV, and at 5.59 eV all of them do, a spread of 0.20 eV. By axis, it is first reached at 5.39 eV across c and 5.59 eV along c.", "Up to 12 eV, the mean ε₂, smoothed by 0.1 eV, has peaks of 5.4 at 7.5 eV and 6.1 at 9.9 eV.", "The onsets share the error of HSE06's gap. In our tests on crystals other than halides to which it gave 4 to 6 eV, HSE06 missed 14 measured band gaps by 0.4 eV on average, nearly always too narrow, and 28 edges of absorption by as much, either way."]}, "run_times": {"this_property": ["HSE06 single point with band energies (10 atoms, 4×4×4 k-mesh, bands at 2 k-points): 18 s on 16 vCPUs (AMD EPYC).", "r²SCAN single point with independent-particle optics (10 atoms, 196 k-points, 79 bands, k·p interpolation between the k-points): 33 s on 4 vCPUs (AMD EPYC).", "r²SCAN single point with independent-particle optics (10 atoms, 196 k-points, 1 k-point for the optics, 27 empty bands): 18 s on 4 vCPUs (AMD EPYC).", "Together these used 8.2 vCPU-minutes."]}}